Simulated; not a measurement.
{"formula": "Sr3Sm2PuN6", "space_group": "C2/m", "property": "refractive index and optical absorption", "method": {"name": "r²SCAN by independent particles, moved to HSE06's gap, without excitons, local fields, phonons or spin–orbit coupling", "program": "Our DFT code (and our DFT code for the ground state's spin–orbit coupling)", "known_error": "We have no test on magnets or with 4f electrons held in the core, and in our tests on 54 other crystals with direct gaps over 1.2 eV, it missed the refractive index measured below the gap by 3% on average."}, "notes": ["Spin–orbit coupling, which is left out, splits a partly filled f shell, and may change the gap and this spectrum markedly.", "The onsets share the error of HSE06's gap. We have no test on such magnets, and in our tests on four magnetic dioxides of actinides HSE06 missed the measured gap by 0.3 eV on average.", "Coordinates of k are in the reciprocal axes of the conventional cell.", "The remaining notes are on the crystal's structure and ground state.", "Sm is calculated as trivalent, with its 4f electrons held in the core, so their moment and levels are left out. Its PAW file is pslibrary's, regenerated with an added f projector that was set by agreement with VASP.", "Sm's empty 4f level may really lie below the conduction band, and narrow the gap.", "A partly filled 5f shell has several states in r²SCAN, and a calculation can end in one that is up to 0.1 eV per atom above the lowest, with another gap and another ranking of the magnetic orders.", "r²SCAN puts the filled 5f levels of plutonium too high and the empty ones too low, so the real gap may be much wider than r²SCAN's.", "With spin–orbit coupling a gap in r²SCAN is usually too narrow, so it needn't be nearer the real one than the gap without.", "r²SCAN can choose the wrong magnetic order, or give one to a crystal that really has none."], "caution": "The crystal's structure or ground state is in some doubt; see the notes after the results.", "structure": {"cell": {"a": 6.19, "b": 10.779, "c": 6.345, "beta": 109.11}, "sites": [["Sr", "2a", 0, 0, 0], ["Sr", "4g", 0, 0.3332, 0], ["Sm", "4h", 0, 0.1684, 0.5], ["Pu", "2d", 0, 0.5, 0.5], ["N", "4i", 0.2739, 0, 0.7016], ["N", "8j", 0.2232, 0.3468, 0.7112]], "relaxed_in": "r²SCAN", "starting_structure": "a calculated one from the Alexandria database"}, "values": {"refractive_index_at_long_wavelengths": 2.73, "electronic_permittivity": 7.45, "refractive_index_at_589_nm": 2.75, "refractive_index_at_589_nm_by_polarisation": {"at 55° from c": 2.43, "at 38° from c": 2.86, "at 37° from a": 2.96}, "birefringence_at_long_wavelengths": 0.207, "birefringence_at_589_nm": 0.536, "abbe_number": null, "onset_of_direct_absorption_at_1_per_μm_eV": 1.67, "onset_above_band_gap_eV": 0.32, "onset_of_direct_absorption_at_10_per_μm_eV": 1.78, "direct_absorption_at_589_nm_per_μm": 5.6, "efficiency_of_an_ideal_solar_cell_0.5_μm_thick_by_direct_absorption_percent": 22.4}, "ground_state": {"method": "r²SCAN", "program": "Our DFT code, and our DFT code for spin–orbit coupling", "energy_above_hull_meV_per_atom": 3, "magnetic_order_without_4f_moments": "ferromagnetic", "kind_of_order_is_decided_in_this_method": false}, "notes_on_the_results": {"notes": ["Every transition is moved up by 1.02 eV, which makes the least direct gap 1.67 eV, as in HSE06. The band gap in HSE06 is 1.35 eV, and without phonons nothing is absorbed between the two.", "The transition across r²SCAN's least direct gap, at a point near k = (0.37, 0.81, −0.37), is weak: its Kane energy 2|p|²/m is 0.16 eV, as a mean over polarisations. The first transition at that point whose mean Kane energy is 1 eV or more lies 2.84 eV higher.", "Some polarisation reaches 1 per μm at 1.67 eV, and at 1.75 eV all of them do, a spread of 0.09 eV. The first polarisation lies at 30° from b and the last at 29° from c, 89° apart.", "Up to 9 eV, the mean ε₂, smoothed by 0.1 eV, has peaks of 2.9 at 1.9 eV, 6.5 at 3.4 eV and 8.0 at 4.6 eV.", "Light of 589 nm lies above the direct gap, so the index there is the real part of a complex one, which we haven't tested and which can change fast with the wavelength. The mean index doesn't rise from 656 nm to 486, where it is 3.01 and 2.94, so it has no Abbe number.", "The mean indices, the absorption, its onsets and the efficiency are from n and k averaged over the three principal polarisations, whose permittivities are the eigenvalues of the complex tensor. The electronic permittivity is the mean of those eigenvalues in the static limit, and so needn't be the mean index squared. At 589 nm the three polarisations have indices of 2.46, 2.85 and 2.94, and coefficients 4πk/λ of 6.4, 2.7 and 7.5 per μm. The principal polarisations aren't all linear here, so their indices differ from those of linear ones, which give the birefringence. The onsets that are given for single polarisations are for linear ones, which needn't be these. Where the polarisations differ much, a real film or powder can be far from their mean, depending on its grains' size and orientation.", "Sunlight (AM1.5G) offers 34.7 mA/cm² above the band gap of 1.35 eV, of which a film 500 nm thick on a mirror, with no reflection at its front, absorbs 23.3 by direct transitions. With only the radiative loss of a perfect absorber with that gap, a film's efficiency would be 22.4%. With so indirect a gap a real film also absorbs with a phonon's help, as silicon does, and could be far more efficient. That is as uncertain as the absorption near the edge.", "The shift exceeds the gap that it corrects, so the strength of the absorption near the edge is uncertain. Where that absorption is strong, the index is uncertain too, even at long wavelengths. In a magnet one shift for all transitions is crude, and those within an ion's own shell, which colour many such crystals, are missing. Its magnetic order, with its orbitals, has less symmetry than the given structure, and so adds to any difference between polarisations. Domains, or warmth, would average that part out. With Pu, spin–orbit coupling could lower the edge by anything from almost nothing to about 1.2 eV, and no value from this spectrum is corrected for that. If p, d or f levels of Pu form a band edge, spin–orbit coupling mixes them, which can brighten a weak or forbidden transition, though not one that parity forbids, and can shrink the spread between polarisations. The 4f electrons of Sm are held in the core, so every transition from or to them is missing, and the real crystal can absorb light below these onsets. r²SCAN misplaces the f levels of Pu, so the transitions from or to them are unreliable.", "The remaining notes are on the crystal's structure and ground state.", "The ground state's moments on plutonium are the spins alone, without the orbital moments that spin–orbit coupling brings. The real moments on plutonium, and their order, may be quite different, or they may vanish.", "The magnetic order is undecided, since an order that lay near or below parallel spins in rougher runs has no final run on this structure.", "A distortion to a lower symmetry strains the crystal by up to 0.5% and shifts atoms by up to 0.09 Å, which is averaged out in the structure that is given.", "The earlier builds can't add it with PAW files that hold 4f electrons in the core. The runs started from the ground state's moments, but not from its filling of the f orbitals, and may have ended in another. The two runs' gaps are 0.40 eV with the coupling and 0.53 eV without it, and the gap that is given adds that change to the ground state's own. The run with the coupling was started afresh, and also from the state without it. They ended up to 1.0 meV per atom apart, and the lowest is given, though there may be lower states. The spins' common axis was held where it started, and another may be lower in energy."]}, "run_times": {"this_property": ["Our DFT code, HSE06 single point with band energies (12 atoms, 48 k-points, bands at 8 k-points, spin-polarised): 7.8 min on 16 vCPUs (Intel Xeon).", "Our DFT code, PBEsol+U single point, 6 runs (12 atoms, 18 k-points, spin-polarised): 16 to 30 s each on 4 vCPUs (Intel Xeon), summing to 2.6 min.", "Our DFT code, PBEsol+U search for the lowest filling of the orbitals (12 atoms, 18 k-points, spin-polarised, light settings): 59 s on 4 vCPUs (Intel Xeon).", "Our DFT code, HSE06 single point, with its SCF unconverged, 2 runs (12 atoms, 48 k-points, spin-polarised): 66 s to 3.7 min each on 16 vCPUs (Intel Xeon).", "Our DFT code, r²SCAN single point with independent-particle optics, 2 runs (12 atoms, 210 k-points, spin-polarised): 1.9 min (1 k-point for the optics, 54 empty bands) and 15 min (78 empty bands, k·p interpolation between the k-points) on 16 vCPUs (Intel Xeon).", "Together these used 8.0 vCPU-hours."]}}